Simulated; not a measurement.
{"formula": "CaMnP4O12", "space_group": "C2/c", "property": "magnetic ground state among collinear orders", "method": {"name": "r²SCAN+U (U = 1.7 eV on Mn)", "program": "dft", "known_error": "On oxides and halides with a U in our tests, it told rightly whether a magnet has a net moment or is an antiferromagnet in 158 of 184, missed measured ordered moments by 0.3 μB on average, and gave an order to 10 of 11 that really have none. Its competing phases and elements may have used one too. Put on one zero, their energies agreed within 0.13 meV per atom in nine of ten, but about one magnetic run in fifty ended in another state."}, "notes": ["The moments are spins alone, and a site's is that within a sphere whose radius is about 0.4 of its atom's shortest bond.", "In our tests on oxides of divalent Mn or Ni, the gap in r²SCAN with a U was mostly too narrow, by up to 1.8 eV."], "caution": "Some of these results are doubtful; see the notes after them.", "structure": {"cell": {"a": 12.406, "b": 8.751, "c": 10.178, "beta": 119.22}, "sites": [["Ca", "4e", 0, 0.5453, 0.25], ["Mn", "4c", 0.25, 0.25, 0], ["P", "8f", 0.0041, 0.2224, 0.4726], ["P", "8f", 0.1902, 0.0034, 0.6933], ["O", "8f", 0.0393, 0.3596, 0.4189], ["O", "8f", 0.051, 0.2436, 0.9253], ["O", "8f", 0.0878, 0.1211, 0.1702], ["O", "8f", 0.1217, 0.1129, 0.5504], ["O", "8f", 0.2109, 0.4248, 0.8269], ["O", "8f", 0.2271, 0.0851, 0.8355]], "relaxed_in": "r²SCAN+U (U = 1.7 eV on Mn)", "starting_structure": "a calculated one from the Materials Project"}, "values": {"magnetic_order": "antiferromagnetic", "kind_of_order_is_decided_in_this_method": true, "net_moment_μB_per_formula_unit": 0.0, "site_moments_μB": {"Mn": [4.25, -4.25]}, "list_of_orders": [{"order": "spins opposed in none of the Mn–Mn pairs at 5.79 Å and all at 6.71 Å", "energy_meV_per_magnetic_atom": -1.6}, {"order": "the ground state's order (spins opposed in all of the Mn–Mn pairs at 5.79 Å and all at 6.71 Å)", "energy_meV_per_magnetic_atom": -1.6}, {"order": "spins opposed in none of the Mn–Mn pairs at 5.79 Å and half at 6.71 Å", "energy_meV_per_magnetic_atom": -0.8}, {"order": "spins opposed in half of the Mn–Mn pairs at 5.79 Å and half at 6.71 Å", "energy_meV_per_magnetic_atom": -0.8}, {"order": "parallel spins", "energy_meV_per_magnetic_atom": 0}]}, "ground_state": {"method": "r²SCAN+U", "program": "dft", "energy_above_hull_meV_per_atom": 1}, "notes_on_the_results": {"notes": ["By their coarse meshes of k-points, the list's energies can be several meV off.", "Spins are opposed in all of the Mn–Mn pairs at 5.79 Å and in all at 6.71 Å. The spins form alternating (001) layers, 4.4 Å apart.", "This is the lowest state found from seven collinear starts. The list's distances and energies, per Mn, are from rougher runs with fewer k-points, on the structure relaxed from parallel spins. With the full k-points, and relaxed only where that promised a gain, this state lies 1.6 meV per Mn below parallel spins. Relaxing this order promised next to no gain, so its structure is the one to which the parallel start relaxed. The list leaves out further states, from −0.8 up."]}}